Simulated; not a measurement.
{"formula": "Nb2PS10", "space_group": "P2_12_12", "property": "infrared spectrum", "method": {"name": "r²SCAN+rVV10, from the harmonic vibrations at Γ and the Born charges, with the response to a field in r²SCAN", "program": "dft", "known_error": "In our tests of r²SCAN on 200 measured infrared and Raman lines of 41 crystals, half of the frequencies were within 1.6% and nine in ten within 7%, soft ones worst, but no intensity was compared with a measurement."}, "notes": ["By symmetry, the optical modes are 39A, seen in Raman spectra alone; and 38B1 + 38B2 + 38B3, seen in both Raman and infrared spectra.", "Only a few kinds of bond are examined in naming a mode's motion, so it may also stretch others.", "The lines are at their harmonic, transverse frequencies. Stability away from Γ wasn't calculated. Intensities are areas, averaged over directions and for a mole of the formula as it's written. A relative one has the largest as 100, and is null where symmetry forbids the line. Brackets give the direction of the field that is absorbed. Only the main shares of the kinetic energy are given.", "The remaining notes are on the crystal's structure and ground state.", "The gap in r²SCAN+rVV10 is typically 20 to 30% too narrow, by our tests."], "structure": {"cell": {"a": 12.991, "b": 13.84, "c": 7.195}, "sites": [["Nb", "4c", 0.0827, 0.2457, 0.4394], ["Nb", "4c", 0.2093, 0.748, 0.4314], ["P", "4c", 0.0571, 0.6539, 0.1226], ["S", "4c", 0.0601, 0.6187, 0.3997], ["S", "4c", 0.0663, 0.8128, 0.6464], ["S", "4c", 0.0655, 0.8765, 0.3901], ["S", "4c", 0.0716, 0.5327, 0.9455], ["S", "4c", 0.0736, 0.2718, 0.0804], ["S", "4c", 0.1508, 0.357, 0.6815], ["S", "4c", 0.1704, 0.1074, 0.596], ["S", "4c", 0.1902, 0.7238, 0.0713], ["S", "4c", 0.2001, 0.3869, 0.4196], ["S", "4c", 0.2211, 0.1325, 0.3328]], "relaxed_in": "r²SCAN+rVV10", "starting_structure": "a measured one from the Crystallography Open Database"}, "values": {"infrared_active_lines": 114, "strongest_line_cm-1": 610, "its_intensity_km_per_mol": 416, "total_intensity_km_per_mol": 1520, "highest_polar_longitudinal_frequency_cm-1": 624, "lines": [{"frequency_cm-1": 24, "symmetry": "B2 (∥ b)", "relative_intensity": 0, "raman_active": true, "kinetic_energy": "S 59%, Nb 36%"}, {"frequency_cm-1": 30, "symmetry": "A", "relative_intensity": null, "raman_active": true, "kinetic_energy": "S 60%, Nb 37%"}, {"frequency_cm-1": 39, "symmetry": "B3 (∥ a)", "relative_intensity": 0, "raman_active": true, "kinetic_energy": "S 75%, Nb 17%"}, {"frequency_cm-1": 44, "symmetry": "A", "relative_intensity": null, "raman_active": true, "kinetic_energy": "S 72%, Nb 25%"}, {"frequency_cm-1": 47, "symmetry": "B3 (∥ a)", "relative_intensity": 0, "raman_active": true, "kinetic_energy": "S 78%"}, {"frequency_cm-1": 56, "symmetry": "B1 (∥ c)", "relative_intensity": 0, "raman_active": true, "kinetic_energy": "S 58%, Nb 40%"}, {"frequency_cm-1": 67, "symmetry": "B3 (∥ a)", "relative_intensity": 0, "raman_active": true, "kinetic_energy": "S 66%, Nb 33%"}, {"frequency_cm-1": 70, "symmetry": "A", "relative_intensity": null, "raman_active": true, "kinetic_energy": "S 70%, Nb 24%"}, {"frequency_cm-1": 71, "symmetry": "B3 (∥ a)", "relative_intensity": 0, "raman_active": true, "kinetic_energy": "S 78%, Nb 21%"}, {"frequency_cm-1": 72, "symmetry": "A", "relative_intensity": null, "raman_active": true, "kinetic_energy": "S 85%"}, {"frequency_cm-1": 76, "symmetry": "B2 (∥ b)", "relative_intensity": 0, "raman_active": true, "kinetic_energy": "S 90%"}, {"frequency_cm-1": 78, "symmetry": "A", "relative_intensity": null, "raman_active": true, "kinetic_energy": "S 64%, Nb 32%"}, {"frequency_cm-1": 84, "symmetry": "A", "relative_intensity": null, "raman_active": true, "kinetic_energy": "S 66%, Nb 29%"}, {"frequency_cm-1": 84, "symmetry": "B3 (∥ a)", "relative_intensity": 0, "raman_active": true, "kinetic_energy": "S 69%, Nb 26%"}, {"frequency_cm-1": 86, "symmetry": "B2 (∥ b)", "relative_intensity": 0, "raman_active": true, "kinetic_energy": "S 88%"}, {"frequency_cm-1": 92, "symmetry": "B1 (∥ c)", "relative_intensity": 0, "raman_active": true, "kinetic_energy": "S 97%", "motion": "shifts S₂ groups"}, {"frequency_cm-1": 103, "symmetry": "B1 (∥ c)", "relative_intensity": 0, "raman_active": true, "kinetic_energy": "S 86%"}, {"frequency_cm-1": 103, "symmetry": "B2 (∥ b)", "relative_intensity": 0, "raman_active": true, "kinetic_energy": "S 93%"}, {"frequency_cm-1": 107, "symmetry": "B3 (∥ a)", "relative_intensity": 0, "raman_active": true, "kinetic_energy": "S 89%"}, {"frequency_cm-1": 114, "symmetry": "B2 (∥ b)", "relative_intensity": 0, "raman_active": true, "kinetic_energy": "S 88%"}, {"frequency_cm-1": 115, "symmetry": "B1 (∥ c)", "relative_intensity": 0, "raman_active": true, "kinetic_energy": "S 88%"}, {"frequency_cm-1": 120, "symmetry": "B1 (∥ c)", "relative_intensity": 0, "raman_active": true, "kinetic_energy": "S 93%", "motion": "shifts S₂ groups"}, {"frequency_cm-1": 121, "symmetry": "B2 (∥ b)", "relative_intensity": 0, "raman_active": true, "kinetic_energy": "S 87%", "motion": "shifts S₂ groups"}, {"frequency_cm-1": 123, "symmetry": "B3 (∥ a)", "relative_intensity": 0, "raman_active": true, "kinetic_energy": "S 89%"}, {"frequency_cm-1": 123, "symmetry": "A", "relative_intensity": null, "raman_active": true, "kinetic_energy": "S 82%, Nb 16%"}, {"frequency_cm-1": 127, "symmetry": "B2 (∥ b)", "relative_intensity": 0, "raman_active": true, "kinetic_energy": "S 71%, Nb 26%"}, {"frequency_cm-1": 130, "symmetry": "A", "relative_intensity": null, "raman_active": true, "kinetic_energy": "S 93%"}, {"frequency_cm-1": 131, "symmetry": "B3 (∥ a)", "relative_intensity": 0, "raman_active": true, "kinetic_energy": "S 79%, Nb 15%"}, {"frequency_cm-1": 132, "symmetry": "B1 (∥ c)", "relative_intensity": 0, "raman_active": true, "kinetic_energy": "S 64%, Nb 31%"}, {"frequency_cm-1": 133, "symmetry": "B2 (∥ b)", "relative_intensity": 0, "raman_active": true, "kinetic_energy": "S 62%, Nb 35%"}, {"frequency_cm-1": 136, "symmetry": "B1 (∥ c)", "relative_intensity": 0, "raman_active": true, "kinetic_energy": "S 64%, Nb 36%"}, {"frequency_cm-1": 147, "symmetry": "B3 (∥ a)", "relative_intensity": 0, "raman_active": true, "kinetic_energy": "S 90%"}, {"frequency_cm-1": 149, "symmetry": "B1 (∥ c)", "relative_intensity": 0, "raman_active": true, "kinetic_energy": "S 78%"}, {"frequency_cm-1": 150, "symmetry": "A", "relative_intensity": null, "raman_active": true, "kinetic_energy": "S 89%"}, {"frequency_cm-1": 150, "symmetry": "B2 (∥ b)", "relative_intensity": 0, "raman_active": true, "kinetic_energy": "S 77%, Nb 23%"}, {"frequency_cm-1": 150, "symmetry": "B1 (∥ c)", "relative_intensity": 0, "raman_active": true, "kinetic_energy": "S 77%, Nb 21%"}, {"frequency_cm-1": 157, "symmetry": "B2 (∥ b)", "relative_intensity": 0, "raman_active": true, "kinetic_energy": "S 61%, Nb 35%"}, {"frequency_cm-1": 158, "symmetry": "B1 (∥ c)", "relative_intensity": 0, "raman_active": true, "kinetic_energy": "S 62%, Nb 33%"}, {"frequency_cm-1": 158, "symmetry": "A", "relative_intensity": null, "raman_active": true, "kinetic_energy": "S 81%"}, {"frequency_cm-1": 162, "symmetry": "A", "relative_intensity": null, "raman_active": true, "kinetic_energy": "S 77%, Nb 20%"}, {"frequency_cm-1": 164, "symmetry": "B3 (∥ a)", "relative_intensity": 0, "raman_active": true, "kinetic_energy": "S 74%, Nb 24%"}, {"frequency_cm-1": 169, "symmetry": "B2 (∥ b)", "relative_intensity": 0, "raman_active": true, "kinetic_energy": "S 81%"}, {"frequency_cm-1": 172, "symmetry": "B3 (∥ a)", "relative_intensity": 0, "raman_active": true, "kinetic_energy": "S 74%"}, {"frequency_cm-1": 176, "symmetry": "B1 (∥ c)", "relative_intensity": 0, "raman_active": true, "kinetic_energy": "S 73%, Nb 19%"}, {"frequency_cm-1": 181, "symmetry": "A", "relative_intensity": null, "raman_active": true, "kinetic_energy": "S 71%, P 17%", "motion": "bends P₂S₈ groups"}, {"frequency_cm-1": 185, "symmetry": "B2 (∥ b)", "relative_intensity": 0, "raman_active": true, "kinetic_energy": "S 62%, P 22%, Nb 16%"}, {"frequency_cm-1": 187, "symmetry": "B3 (∥ a)", "relative_intensity": 0, "raman_active": true, "kinetic_energy": "S 70%, Nb 15%"}, {"frequency_cm-1": 195, "symmetry": "B2 (∥ b)", "relative_intensity": 0, "raman_active": true, "kinetic_energy": "S 72%, Nb 28%"}, {"frequency_cm-1": 198, "symmetry": "B1 (∥ c)", "relative_intensity": 0, "raman_active": true, "kinetic_energy": "S 71%, Nb 15%"}, {"frequency_cm-1": 202, "symmetry": "B3 (∥ a)", "relative_intensity": 0, "raman_active": true, "kinetic_energy": "S 79%", "motion": "bends P₂S₈ groups"}, {"frequency_cm-1": 203, "symmetry": "A", "relative_intensity": null, "raman_active": true, "kinetic_energy": "S 76%, P 17%", "motion": "bends P₂S₈ groups"}, {"frequency_cm-1": 204, "symmetry": "B1 (∥ c)", "relative_intensity": 0, "raman_active": true, "kinetic_energy": "S 78%"}, {"frequency_cm-1": 208, "symmetry": "B2 (∥ b)", "relative_intensity": 2, "raman_active": true, "kinetic_energy": "S 89%", "motion": "bends P₂S₈ groups"}, {"frequency_cm-1": 212, "symmetry": "A", "relative_intensity": null, "raman_active": true, "kinetic_energy": "S 73%, Nb 19%"}, {"frequency_cm-1": 215, "symmetry": "B2 (∥ b)", "relative_intensity": 0, "raman_active": true, "kinetic_energy": "S 92%", "motion": "stretches Nb–S"}, {"frequency_cm-1": 215, "symmetry": "B3 (∥ a)", "relative_intensity": 0, "raman_active": true, "kinetic_energy": "S 89%"}, {"frequency_cm-1": 226, "symmetry": "B1 (∥ c)", "relative_intensity": 2, "raman_active": true, "kinetic_energy": "S 90%"}, {"frequency_cm-1": 228, "symmetry": "B3 (∥ a)", "relative_intensity": 0, "raman_active": true, "kinetic_energy": "S 91%", "motion": "shifts S₂ groups"}, {"frequency_cm-1": 232, "symmetry": "B1 (∥ c)", "relative_intensity": 0, "raman_active": true, "kinetic_energy": "S 96%", "motion": "bends P₂S₈ groups"}, {"frequency_cm-1": 233, "symmetry": "B2 (∥ b)", "relative_intensity": 0, "raman_active": true, "kinetic_energy": "S 95%", "motion": "shifts S₂ groups"}, {"frequency_cm-1": 233, "symmetry": "A", "relative_intensity": null, "raman_active": true, "kinetic_energy": "S 94%", "motion": "stretches Nb–S"}, {"frequency_cm-1": 234, "symmetry": "B3 (∥ a)", "relative_intensity": 2, "raman_active": true, "kinetic_energy": "S 95%", "motion": "turns S₂ groups"}, {"frequency_cm-1": 236, "symmetry": "A", "relative_intensity": null, "raman_active": true, "kinetic_energy": "S 94%", "motion": "stretches Nb–S"}, {"frequency_cm-1": 239, "symmetry": "B2 (∥ b)", "relative_intensity": 0, "raman_active": true, "kinetic_energy": "S 99%", "motion": "stretches Nb–S"}, {"frequency_cm-1": 244, "symmetry": "B1 (∥ c)", "relative_intensity": 0, "raman_active": true, "kinetic_energy": "S 95%", "motion": "stretches Nb–S"}, {"frequency_cm-1": 247, "symmetry": "B3 (∥ a)", "relative_intensity": 1, "raman_active": true, "kinetic_energy": "S 95%", "motion": "stretches Nb–S"}, {"frequency_cm-1": 248, "symmetry": "A", "relative_intensity": null, "raman_active": true, "kinetic_energy": "S 97%", "motion": "stretches Nb–S"}, {"frequency_cm-1": 249, "symmetry": "B1 (∥ c)", "relative_intensity": 0, "raman_active": true, "kinetic_energy": "S 95%", "motion": "turns S₂ groups"}, {"frequency_cm-1": 250, "symmetry": "B2 (∥ b)", "relative_intensity": 0, "raman_active": true, "kinetic_energy": "S 98%", "motion": "turns S₂ groups"}, {"frequency_cm-1": 251, "symmetry": "B3 (∥ a)", "relative_intensity": 0, "raman_active": true, "kinetic_energy": "S 93%", "motion": "turns S₂ groups"}, {"frequency_cm-1": 252, "symmetry": "B2 (∥ b)", "relative_intensity": 3, "raman_active": true, "kinetic_energy": "S 93%", "motion": "stretches Nb–S"}, {"frequency_cm-1": 252, "symmetry": "A", "relative_intensity": null, "raman_active": true, "kinetic_energy": "S 98%", "motion": "turns S₂ groups"}, {"frequency_cm-1": 253, "symmetry": "B1 (∥ c)", "relative_intensity": 0, "raman_active": true, "kinetic_energy": "S 94%", "motion": "stretches Nb–S"}, {"frequency_cm-1": 257, "symmetry": "B1 (∥ c)", "relative_intensity": 0, "raman_active": true, "kinetic_energy": "S 96%", "motion": "turns S₂ groups"}, {"frequency_cm-1": 258, "symmetry": "B3 (∥ a)", "relative_intensity": 0, "raman_active": true, "kinetic_energy": "S 96%", "motion": "stretches Nb–S"}, {"frequency_cm-1": 258, "symmetry": "B2 (∥ b)", "relative_intensity": 0, "raman_active": true, "kinetic_energy": "S 98%", "motion": "turns S₂ groups"}, {"frequency_cm-1": 259, "symmetry": "A", "relative_intensity": null, "raman_active": true, "kinetic_energy": "S 87%", "motion": "bends P₂S₈ groups"}, {"frequency_cm-1": 261, "symmetry": "A", "relative_intensity": null, "raman_active": true, "kinetic_energy": "S 98%", "motion": "turns S₂ groups"}, {"frequency_cm-1": 262, "symmetry": "B3 (∥ a)", "relative_intensity": 0, "raman_active": true, "kinetic_energy": "S 93%", "motion": "stretches Nb–S"}, {"frequency_cm-1": 266, "symmetry": "B3 (∥ a)", "relative_intensity": 3, "raman_active": true, "kinetic_energy": "S 89%"}, {"frequency_cm-1": 266, "symmetry": "B1 (∥ c)", "relative_intensity": 0, "raman_active": true, "kinetic_energy": "S 88%"}, {"frequency_cm-1": 269, "symmetry": "B2 (∥ b)", "relative_intensity": 0, "raman_active": true, "kinetic_energy": "S 93%", "motion": "stretches Nb–S"}, {"frequency_cm-1": 271, "symmetry": "A", "relative_intensity": null, "raman_active": true, "kinetic_energy": "S 89%", "motion": "stretches Nb–S"}, {"frequency_cm-1": 273, "symmetry": "A", "relative_intensity": null, "raman_active": true, "kinetic_energy": "S 85%", "motion": "stretches Nb–S"}, {"frequency_cm-1": 274, "symmetry": "B3 (∥ a)", "relative_intensity": 0, "raman_active": true, "kinetic_energy": "S 90%", "motion": "stretches Nb–S"}, {"frequency_cm-1": 277, "symmetry": "B1 (∥ c)", "relative_intensity": 0, "raman_active": true, "kinetic_energy": "S 92%", "motion": "stretches Nb–S"}, {"frequency_cm-1": 280, "symmetry": "B2 (∥ b)", "relative_intensity": 0, "raman_active": true, "kinetic_energy": "S 87%", "motion": "bends P₂S₈ groups"}, {"frequency_cm-1": 285, "symmetry": "B2 (∥ b)", "relative_intensity": 9, "raman_active": true, "kinetic_energy": "S 90%", "motion": "bends P₂S₈ groups"}, {"frequency_cm-1": 289, "symmetry": "B3 (∥ a)", "relative_intensity": 2, "raman_active": true, "kinetic_energy": "S 91%", "motion": "bends P₂S₈ groups"}, {"frequency_cm-1": 291, "symmetry": "A", "relative_intensity": null, "raman_active": true, "kinetic_energy": "S 95%", "motion": "stretches Nb–S"}, {"frequency_cm-1": 294, "symmetry": "B3 (∥ a)", "relative_intensity": 13, "raman_active": true, "kinetic_energy": "S 93%", "motion": "bends P₂S₈ groups"}, {"frequency_cm-1": 294, "symmetry": "B1 (∥ c)", "relative_intensity": 22, "raman_active": true, "kinetic_energy": "S 90%", "motion": "bends P₂S₈ groups"}, {"frequency_cm-1": 296, "symmetry": "A", "relative_intensity": null, "raman_active": true, "kinetic_energy": "S 90%", "motion": "bends P₂S₈ groups"}, {"frequency_cm-1": 297, "symmetry": "B1 (∥ c)", "relative_intensity": 0, "raman_active": true, "kinetic_energy": "S 98%", "motion": "stretches Nb–S"}, {"frequency_cm-1": 298, "symmetry": "B2 (∥ b)", "relative_intensity": 0, "raman_active": true, "kinetic_energy": "S 96%", "motion": "stretches Nb–S"}, {"frequency_cm-1": 304, "symmetry": "B3 (∥ a)", "relative_intensity": 1, "raman_active": true, "kinetic_energy": "S 95%", "motion": "turns S₂ groups"}, {"frequency_cm-1": 304, "symmetry": "B1 (∥ c)", "relative_intensity": 0, "raman_active": true, "kinetic_energy": "S 96%", "motion": "turns S₂ groups"}, {"frequency_cm-1": 307, "symmetry": "B2 (∥ b)", "relative_intensity": 0, "raman_active": true, "kinetic_energy": "S 84%, Nb 15%", "motion": "stretches Nb–S"}, {"frequency_cm-1": 308, "symmetry": "A", "relative_intensity": null, "raman_active": true, "kinetic_energy": "S 80%, Nb 19%", "motion": "stretches Nb–S"}, {"frequency_cm-1": 310, "symmetry": "B3 (∥ a)", "relative_intensity": 52, "raman_active": true, "kinetic_energy": "Nb 51%, S 49%", "motion": "stretches Nb–S"}, {"frequency_cm-1": 313, "symmetry": "A", "relative_intensity": null, "raman_active": true, "kinetic_energy": "S 66%, Nb 34%", "motion": "stretches Nb–S"}, {"frequency_cm-1": 313, "symmetry": "B2 (∥ b)", "relative_intensity": 0, "raman_active": true, "kinetic_energy": "S 64%, Nb 36%", "motion": "stretches Nb–S"}, {"frequency_cm-1": 314, "symmetry": "B1 (∥ c)", "relative_intensity": 2, "raman_active": true, "kinetic_energy": "Nb 51%, S 49%", "motion": "stretches Nb–S"}, {"frequency_cm-1": 326, "symmetry": "B2 (∥ b)", "relative_intensity": 0, "raman_active": true, "kinetic_energy": "Nb 55%, S 45%", "motion": "stretches Nb–S"}, {"frequency_cm-1": 326, "symmetry": "B1 (∥ c)", "relative_intensity": 0, "raman_active": true, "kinetic_energy": "Nb 54%, S 46%", "motion": "stretches Nb–S"}, {"frequency_cm-1": 330, "symmetry": "B1 (∥ c)", "relative_intensity": 0, "raman_active": true, "kinetic_energy": "Nb 51%, S 48%", "motion": "stretches Nb–S"}, {"frequency_cm-1": 330, "symmetry": "B2 (∥ b)", "relative_intensity": 0, "raman_active": true, "kinetic_energy": "Nb 51%, S 49%", "motion": "stretches Nb–S"}, {"frequency_cm-1": 332, "symmetry": "B3 (∥ a)", "relative_intensity": 0, "raman_active": true, "kinetic_energy": "Nb 58%, S 42%", "motion": "stretches Nb–S"}, {"frequency_cm-1": 333, "symmetry": "A", "relative_intensity": null, "raman_active": true, "kinetic_energy": "Nb 59%, S 41%", "motion": "stretches Nb–S"}, {"frequency_cm-1": 336, "symmetry": "A", "relative_intensity": null, "raman_active": true, "kinetic_energy": "Nb 61%, S 39%", "motion": "stretches Nb–S"}, {"frequency_cm-1": 336, "symmetry": "B3 (∥ a)", "relative_intensity": 0, "raman_active": true, "kinetic_energy": "Nb 61%, S 38%", "motion": "stretches Nb–S"}, {"frequency_cm-1": 338, "symmetry": "B1 (∥ c)", "relative_intensity": 0, "raman_active": true, "kinetic_energy": "Nb 58%, S 42%", "motion": "stretches Nb–S"}, {"frequency_cm-1": 340, "symmetry": "B2 (∥ b)", "relative_intensity": 0, "raman_active": true, "kinetic_energy": "Nb 58%, S 42%", "motion": "stretches Nb–S"}, {"frequency_cm-1": 343, "symmetry": "B3 (∥ a)", "relative_intensity": 0, "raman_active": true, "kinetic_energy": "S 52%, Nb 48%", "motion": "stretches Nb–S"}, {"frequency_cm-1": 344, "symmetry": "A", "relative_intensity": null, "raman_active": true, "kinetic_energy": "S 54%, Nb 46%", "motion": "stretches Nb–S"}, {"frequency_cm-1": 353, "symmetry": "A", "relative_intensity": null, "raman_active": true, "kinetic_energy": "S 58%, Nb 42%", "motion": "stretches Nb–S"}, {"frequency_cm-1": 356, "symmetry": "B3 (∥ a)", "relative_intensity": 1, "raman_active": true, "kinetic_energy": "S 58%, Nb 42%", "motion": "stretches Nb–S"}, {"frequency_cm-1": 362, "symmetry": "A", "relative_intensity": null, "raman_active": true, "kinetic_energy": "S 61%, Nb 38%", "motion": "stretches Nb–S"}, {"frequency_cm-1": 363, "symmetry": "B3 (∥ a)", "relative_intensity": 0, "raman_active": true, "kinetic_energy": "S 64%, Nb 36%", "motion": "stretches Nb–S"}, {"frequency_cm-1": 363, "symmetry": "B2 (∥ b)", "relative_intensity": 2, "raman_active": true, "kinetic_energy": "S 67%, Nb 33%", "motion": "stretches Nb–S"}, {"frequency_cm-1": 366, "symmetry": "B1 (∥ c)", "relative_intensity": 5, "raman_active": true, "kinetic_energy": "S 69%, Nb 31%", "motion": "stretches Nb–S"}, {"frequency_cm-1": 370, "symmetry": "B2 (∥ b)", "relative_intensity": 2, "raman_active": true, "kinetic_energy": "S 51%, Nb 48%", "motion": "stretches Nb–S"}, {"frequency_cm-1": 371, "symmetry": "B1 (∥ c)", "relative_intensity": 0, "raman_active": true, "kinetic_energy": "S 52%, Nb 48%", "motion": "stretches Nb–S"}, {"frequency_cm-1": 405, "symmetry": "B2 (∥ b)", "relative_intensity": 8, "raman_active": true, "kinetic_energy": "S 89%", "motion": "stretches P–S"}, {"frequency_cm-1": 409, "symmetry": "B1 (∥ c)", "relative_intensity": 0, "raman_active": true, "kinetic_energy": "S 92%", "motion": "stretches P–S"}, {"frequency_cm-1": 409, "symmetry": "B3 (∥ a)", "relative_intensity": 0, "raman_active": true, "kinetic_energy": "S 90%", "motion": "stretches P–S"}, {"frequency_cm-1": 410, "symmetry": "A", "relative_intensity": null, "raman_active": true, "kinetic_energy": "S 92%", "motion": "stretches P–S"}, {"frequency_cm-1": 461, "symmetry": "B1 (∥ c)", "relative_intensity": 0, "raman_active": true, "kinetic_energy": "S 99%", "motion": "stretches S–S"}, {"frequency_cm-1": 461, "symmetry": "A", "relative_intensity": null, "raman_active": true, "kinetic_energy": "S 99%", "motion": "stretches S–S"}, {"frequency_cm-1": 509, "symmetry": "B2 (∥ b)", "relative_intensity": 55, "raman_active": true, "kinetic_energy": "S 50%, P 50%", "motion": "stretches P–S"}, {"frequency_cm-1": 515, "symmetry": "B3 (∥ a)", "relative_intensity": 5, "raman_active": true, "kinetic_energy": "P 52%, S 48%", "motion": "stretches P–S"}, {"frequency_cm-1": 533, "symmetry": "A", "relative_intensity": null, "raman_active": true, "kinetic_energy": "P 51%, S 49%", "motion": "stretches P–S"}, {"frequency_cm-1": 533, "symmetry": "B1 (∥ c)", "relative_intensity": 9, "raman_active": true, "kinetic_energy": "P 50%, S 50%", "motion": "stretches P–S"}, {"frequency_cm-1": 546, "symmetry": "B3 (∥ a)", "relative_intensity": 0, "raman_active": true, "kinetic_energy": "S 98%", "motion": "stretches S–S"}, {"frequency_cm-1": 547, "symmetry": "A", "relative_intensity": null, "raman_active": true, "kinetic_energy": "S 98%", "motion": "stretches S–S"}, {"frequency_cm-1": 547, "symmetry": "B2 (∥ b)", "relative_intensity": 1, "raman_active": true, "kinetic_energy": "S 97%", "motion": "stretches S–S"}, {"frequency_cm-1": 548, "symmetry": "B1 (∥ c)", "relative_intensity": 4, "raman_active": true, "kinetic_energy": "S 97%", "motion": "stretches S–S"}, {"frequency_cm-1": 554, "symmetry": "B2 (∥ b)", "relative_intensity": 9, "raman_active": true, "kinetic_energy": "S 91%", "motion": "stretches S–S"}, {"frequency_cm-1": 556, "symmetry": "A", "relative_intensity": null, "raman_active": true, "kinetic_energy": "S 98%", "motion": "stretches S–S"}, {"frequency_cm-1": 558, "symmetry": "B1 (∥ c)", "relative_intensity": 10, "raman_active": true, "kinetic_energy": "S 91%", "motion": "stretches S–S"}, {"frequency_cm-1": 558, "symmetry": "B3 (∥ a)", "relative_intensity": 3, "raman_active": true, "kinetic_energy": "S 98%", "motion": "stretches S–S"}, {"frequency_cm-1": 562, "symmetry": "B1 (∥ c)", "relative_intensity": 0, "raman_active": true, "kinetic_energy": "S 99%", "motion": "stretches S–S"}, {"frequency_cm-1": 564, "symmetry": "B3 (∥ a)", "relative_intensity": 0, "raman_active": true, "kinetic_energy": "S 97%", "motion": "stretches S–S"}, {"frequency_cm-1": 565, "symmetry": "B2 (∥ b)", "relative_intensity": 0, "raman_active": true, "kinetic_energy": "S 99%", "motion": "stretches S–S"}, {"frequency_cm-1": 566, "symmetry": "A", "relative_intensity": null, "raman_active": true, "kinetic_energy": "S 97%", "motion": "stretches S–S"}, {"frequency_cm-1": 570, "symmetry": "B3 (∥ a)", "relative_intensity": 0, "raman_active": true, "kinetic_energy": "P 54%, S 46%", "motion": "stretches P–S antisymmetrically"}, {"frequency_cm-1": 572, "symmetry": "B2 (∥ b)", "relative_intensity": 6, "raman_active": true, "kinetic_energy": "S 52%, P 47%", "motion": "stretches P–S antisymmetrically"}, {"frequency_cm-1": 577, "symmetry": "A", "relative_intensity": null, "raman_active": true, "kinetic_energy": "P 56%, S 43%", "motion": "stretches P–S antisymmetrically"}, {"frequency_cm-1": 579, "symmetry": "B1 (∥ c)", "relative_intensity": 15, "raman_active": true, "kinetic_energy": "S 50%, P 48%", "motion": "stretches P–S antisymmetrically"}, {"frequency_cm-1": 610, "symmetry": "B3 (∥ a)", "relative_intensity": 100, "raman_active": true, "kinetic_energy": "P 61%, S 38%", "motion": "stretches P–S antisymmetrically"}, {"frequency_cm-1": 614, "symmetry": "A", "relative_intensity": null, "raman_active": true, "kinetic_energy": "P 62%, S 37%", "motion": "stretches P–S antisymmetrically"}, {"frequency_cm-1": 620, "symmetry": "B2 (∥ b)", "relative_intensity": 2, "raman_active": true, "kinetic_energy": "P 62%, S 38%", "motion": "stretches P–S antisymmetrically"}, {"frequency_cm-1": 624, "symmetry": "B1 (∥ c)", "relative_intensity": 0, "raman_active": true, "kinetic_energy": "P 63%, S 37%", "motion": "stretches P–S antisymmetrically"}]}, "ground_state": {"method": "r²SCAN+rVV10", "program": "dft", "energy_above_hull_meV_per_atom": 0, "magnetic_order": "none"}, "notes_on_the_results": {"notes": ["The Born charges, as means over directions and each element's atoms, are 1.39 for Nb, 2.59 for P and −0.54 for S. A line's dipole needn't follow from the mean Born charges, since their principal values run from 0.53 to 2.58 for Nb, from 1.36 to 3.24 for P and from −1.87 to 0.67 for S."]}, "run_times": {"this_property": ["r²SCAN+rVV10 finite-difference Γ-point phonons with their ground state (52 atoms, 16 k-points): 20 min on 16 vCPUs (AMD EPYC).", "r²SCAN DFPT permittivity and Born charges with their ground state (52 atoms, 16 k-points, further k-points of its own for the field's response): 6 s on one H100 GPU.", "Together these used 5.3 vCPU-hours and 6 s of an H100."]}}